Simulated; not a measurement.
{"material": "amorphous Hf₀.₆Si₀.₄O₂ on GaP", "family": "amorphous insulators on silicon, germanium and other cubic channels", "design": {"channel": "GaP", "host": "Hf", "guest": "Si", "share": 0.4, "nitrogen": 0}, "what": "one cell of amorphous Hf₀.₆Si₀.₄O₂", "formula": "Hf21O70Si14", "method": "Quenched from the melt with the learned potential PET-MAD, which also gave the vibrations, and relaxed with its cell in r²SCAN (our DFT code). The gap with vibrations is from one snapshot, so its difference from the gap at rest is noisy. A gap is at Γ. It passes over one filled level for every 20 anions, and up to as many empty ones that are spread over fewer than ten atoms. The optical permittivity is from r²SCAN in VASP.", "check_against_measurements": {"summary": "This method failed its check, against internal photoemission from one group on 12 channels and photoemission from seven groups on silicon. Between channels, a change in the insulator's conduction edge over the channel's valence edge was 0.68 eV off (root mean square), where 0.5 was allowed and predicting no change gives 0.70. A change of insulator was 0.69 eV off for electrons, against 0.64, and 0.87 for holes, against 0.92. Without silica, both were about twice as far off as predicting no change. Against internal photoemission, the conduction edges of insulators other than silica lay 0.5 eV too low on silicon, on average, and 0.5 eV too high on germanium. Barriers for holes were 0.7 eV too high on average, and Al₂O₃'s and HfO₂'s on silicon 0.9 to 2.3 eV too high. Nine of the alloy channels weren't compared, SiGe among them. The channel's gap, which the barrier for electrons subtracts, is unchecked, as are the density, the permittivity and the bonds.", "properties": {}}, "caveats": ["By our own rule, a cell is partly crystallised if its cations' strongest Bragg peak is over half a perfect crystal's. Glassy ones have 0.15 to 0.4 of it, and some lie between.", "The hybrid's gaps of these glasses can miss those of real films by about 2 eV either way. Silica's is 9.9 eV against a measured 8.9 (Afanas'ev and Stesmans, 2000)."], "quench_ps": 13.8, "partly_crystallised": false, "density_g_cm3": 5.402, "optical_permittivity_zz": 2.932, "gap_ev": {"r2scan": 5.252, "hse06": 6.335, "dielectric_dependent_pbe0": 7.976, "dielectric_dependent_pbe0_with_vibrations": 7.633}, "cations": {"Hf": {"anions_around": 5.524, "median_bond_angstrom": 2.082}, "Si": {"anions_around": 4.0, "median_bond_angstrom": 1.626}}, "largest_force_left_ev_angstrom": 0.062, "structure_from_learned_potential": {"lattice_angstrom": [[11.731, 0.0, 0.0], [0.0, 11.731, 0.0], [0.0, 0.0, 11.731]], "sites_fractional": [["O", 0.1483, 0.4706, 0.559], ["O", 0.8425, 0.0785, 0.0049], ["O", 0.688, 0.2833, 0.8923], ["O", 0.2872, 0.9006, 0.9766], ["O", 0.1181, 0.6584, 0.3771], ["O", 0.5123, 0.3293, 0.489], ["Hf", 0.3743, 0.2646, 0.7466], ["Hf", 0.6524, 0.6639, 0.8136], ["Si", 0.561, 0.4494, 0.4537], ["Hf", 0.7864, 0.4471, 0.9302], ["Hf", 0.5192, 0.0277, 0.683], ["Hf", 0.2752, 0.9669, 0.5548], ["Hf", 0.791, 0.093, 0.1601], ["O", 0.3007, 0.6534, 0.521], ["O", 0.8862, 0.2199, 0.2092], ["O", 0.0001, 0.6892, 0.7688], ["Hf", 0.0447, 0.9629, 0.6668], ["O", 0.2612, 0.8495, 0.4072], ["O", 0.0516, 0.3141, 0.4266], ["Si", 0.9153, 0.3506, 0.1777], ["O", 0.2905, 0.0694, 0.4204], ["O", 0.8817, 0.3747, 0.0453], ["Si", 0.4464, 0.4565, 0.2244], ["Hf", 0.1378, 0.1672, 0.4207], ["O", 0.8915, 0.4117, 0.7953], ["O", 0.5481, 0.2153, 0.704], ["O", 0.6857, 0.6189, 0.175], ["O", 0.6814, 0.4908, 0.7869], ["O", 0.4746, 0.5457, 0.4987], ["O", 0.5862, 0.7833, 0.4498], ["Si", 0.9185, 0.7137, 0.6604], ["Hf", 0.2025, 0.3454, 0.1947], ["O", 0.0881, 0.9792, 0.0607], ["Si", 0.9273, 0.9577, 0.3564], ["O", 0.4461, 0.2772, 0.8979], ["O", 0.0994, 0.9655, 0.8176], ["O", 0.1886, 0.2019, 0.2617], ["O", 0.8188, 0.956, 0.4437], ["Hf", 0.4214, 0.1832, 0.4564], ["O", 0.2181, 0.2917, 0.8038], ["O", 0.432, 0.912, 0.2564], ["O", 0.2028, 0.3094, 0.032], ["O", 0.4307, 0.0075, 0.8284], ["Si", 0.1836, 0.232, 0.9211], ["O", 0.6954, 0.8221, 0.8332], ["O", 0.3699, 0.1165, 0.6326], ["O", 0.1389, 0.0793, 0.586], ["Hf", 0.5086, 0.0572, 0.2001], ["O", 0.5352, 0.6799, 0.6982], ["O", 0.6562, 0.0067, 0.2758], ["Hf", 0.6523, 0.9407, 0.4434], ["O", 0.1004, 0.7619, 0.0111], ["O", 0.6304, 0.1635, 0.1132], ["Si", 0.5931, 0.5783, 0.08], ["O", 0.4557, 0.1774, 0.295], ["O", 0.0439, 0.3946, 0.1984], ["O", 0.2549, 0.1144, 0.9265], ["O", 0.7698, 0.2709, 0.6868], ["O", 0.3315, 0.6995, 0.2992], ["O", 0.4344, 0.0602, 0.0474], ["Hf", 0.3116, 0.4517, 0.527], ["O", 0.4473, 0.3482, 0.1395], ["O", 0.826, 0.4244, 0.2554], ["O", 0.8963, 0.8534, 0.6607], ["O", 0.9783, 0.6842, 0.5428], ["O", 0.6729, 0.0796, 0.7926], ["Hf", 0.9416, 0.2484, 0.7643], ["Si", 0.3211, 0.8382, 0.2732], ["Hf", 0.5541, 0.2877, 0.0209], ["Si", 0.3539, 0.0184, 0.9431], ["O", 0.3245, 0.4474, 0.2899], ["O", 0.2215, 0.8536, 0.1825], ["Hf", 0.7509, 0.5518, 0.3142], ["Si", 0.2427, 0.7053, 0.4087], ["O", 0.0442, 0.2003, 0.9026], ["Hf", 0.785, 0.4609, 0.6498], ["O", 0.5433, 0.0636, 0.4998], ["Hf", 0.9592, 0.7287, 0.9237], ["O", 0.0142, 0.0577, 0.3909], ["O", 0.9948, 0.8382, 0.3758], ["O", 0.036, 0.287, 0.6418], ["Hf", 0.4702, 0.7231, 0.5556], ["O", 0.4222, 0.8858, 0.6076], ["O", 0.8837, 0.6446, 0.3474], ["Hf", 0.7758, 0.943, 0.7596], ["O", 0.6363, 0.4478, 0.0371], ["O", 0.9201, 0.4516, 0.5541], ["O", 0.8303, 0.6136, 0.9396], ["O", 0.9091, 0.0749, 0.7529], ["O", 0.5619, 0.4619, 0.3124], ["O", 0.3728, 0.4117, 0.6729], ["Si", 0.9907, 0.7063, 0.4084], ["O", 0.6642, 0.9361, 0.6269], ["O", 0.2822, 0.2897, 0.4808], ["O", 0.5817, 0.6503, 0.9656], ["Si", 0.1749, 0.8724, 0.0539], ["Si", 0.0414, 0.3863, 0.5417], ["Hf", 0.991, 0.028, 0.9368], ["O", 0.4703, 0.5662, 0.1433], ["O", 0.8988, 0.8805, 0.8991], ["O", 0.1587, 0.8583, 0.6079], ["O", 0.6931, 0.4831, 0.4857], ["O", 0.8828, 0.9687, 0.2276], ["O", 0.8005, 0.639, 0.6764], ["Si", 0.6694, 0.2179, 0.7704]]}, "structure_after_r2scan": {"lattice_angstrom": [[11.764, -0.395, -0.106], [-0.395, 11.704, -0.115], [-0.106, -0.115, 11.761]], "sites_fractional": [["O", 0.1556, 0.4647, 0.5625], ["O", 0.8446, 0.0718, 0.9984], ["O", 0.6875, 0.2777, 0.8985], ["O", 0.2912, 0.917, 0.9889], ["O", 0.1114, 0.6544, 0.3822], ["O", 0.5154, 0.3296, 0.495], ["Hf", 0.3794, 0.2637, 0.7416], ["Hf", 0.6529, 0.6567, 0.814], ["Si", 0.564, 0.452, 0.4591], ["Hf", 0.7825, 0.4465, 0.9325], ["Hf", 0.5147, 0.026, 0.6819], ["Hf", 0.2683, 0.9663, 0.5507], ["Hf", 0.796, 0.0877, 0.1539], ["O", 0.3044, 0.6476, 0.5113], ["O", 0.8989, 0.2174, 0.1981], ["O", 0.9983, 0.6989, 0.7646], ["Hf", 0.0387, 0.9811, 0.6611], ["O", 0.2662, 0.8428, 0.4073], ["O", 0.0482, 0.3017, 0.4379], ["Si", 0.9178, 0.3528, 0.1755], ["O", 0.2873, 0.0648, 0.4134], ["O", 0.8834, 0.3828, 0.0454], ["Si", 0.4515, 0.4481, 0.2256], ["Hf", 0.1407, 0.1667, 0.414], ["O", 0.8913, 0.4176, 0.8018], ["O", 0.5493, 0.2133, 0.7058], ["O", 0.6932, 0.61, 0.1737], ["O", 0.6803, 0.483, 0.7847], ["O", 0.48, 0.5468, 0.4997], ["O", 0.5728, 0.7898, 0.4473], ["Si", 0.9144, 0.7222, 0.6585], ["Hf", 0.2007, 0.3538, 0.1921], ["O", 0.086, 0.978, 0.0603], ["Si", 0.9233, 0.9487, 0.3517], ["O", 0.4468, 0.2836, 0.894], ["O", 0.1004, 0.9855, 0.8105], ["O", 0.1839, 0.2086, 0.2549], ["O", 0.8184, 0.9402, 0.4411], ["Hf", 0.4247, 0.1784, 0.4563], ["O", 0.226, 0.2814, 0.8005], ["O", 0.429, 0.9106, 0.2462], ["O", 0.2085, 0.3315, 0.0276], ["O", 0.4159, 0.0277, 0.8268], ["Si", 0.188, 0.2415, 0.9234], ["O", 0.6935, 0.8194, 0.8367], ["O", 0.371, 0.1133, 0.6252], ["O", 0.1449, 0.0885, 0.58], ["Hf", 0.5173, 0.0566, 0.2004], ["O", 0.5361, 0.6793, 0.6983], ["O", 0.6576, 0.0094, 0.2812], ["Hf", 0.6519, 0.9435, 0.4459], ["O", 0.1054, 0.7631, 0.0048], ["O", 0.6431, 0.1607, 0.1171], ["Si", 0.5962, 0.5689, 0.0785], ["O", 0.4691, 0.1716, 0.2988], ["O", 0.0467, 0.4044, 0.2025], ["O", 0.2489, 0.125, 0.9493], ["O", 0.7711, 0.2666, 0.693], ["O", 0.3168, 0.6959, 0.2865], ["O", 0.4465, 0.0925, 0.0416], ["Hf", 0.3157, 0.4475, 0.5272], ["O", 0.4518, 0.336, 0.1448], ["O", 0.8243, 0.4103, 0.2561], ["O", 0.8888, 0.8588, 0.6614], ["O", 0.968, 0.6922, 0.5401], ["O", 0.6668, 0.0758, 0.7946], ["Hf", 0.9386, 0.2549, 0.7765], ["Si", 0.3155, 0.8362, 0.2699], ["Hf", 0.5476, 0.271, 0.0234], ["Si", 0.3514, 0.0385, 0.9469], ["O", 0.3311, 0.444, 0.2916], ["O", 0.2117, 0.8588, 0.1872], ["Hf", 0.7507, 0.5368, 0.3105], ["Si", 0.2414, 0.6984, 0.4033], ["O", 0.0467, 0.2096, 0.9094], ["Hf", 0.7894, 0.4602, 0.6533], ["O", 0.5433, 0.063, 0.5035], ["Hf", 0.9598, 0.7315, 0.92], ["O", 0.0113, 0.053, 0.3908], ["O", 0.9942, 0.8345, 0.3642], ["O", 0.034, 0.2888, 0.6558], ["Hf", 0.4678, 0.7253, 0.5596], ["O", 0.4113, 0.8834, 0.6115], ["O", 0.8838, 0.6351, 0.3429], ["Hf", 0.7716, 0.9436, 0.7625], ["O", 0.6337, 0.4393, 0.0364], ["O", 0.9252, 0.4462, 0.5617], ["O", 0.8243, 0.6171, 0.935], ["O", 0.9066, 0.0787, 0.7547], ["O", 0.565, 0.4588, 0.3172], ["O", 0.3785, 0.4124, 0.6722], ["Si", 0.9884, 0.7058, 0.4067], ["O", 0.659, 0.9359, 0.6282], ["O", 0.2871, 0.2848, 0.4763], ["O", 0.5835, 0.6396, 0.9651], ["Si", 0.1744, 0.8786, 0.0563], ["Si", 0.0419, 0.3803, 0.5502], ["Hf", 0.9963, 0.0316, 0.9359], ["O", 0.4755, 0.5566, 0.1443], ["O", 0.904, 0.8797, 0.895], ["O", 0.1394, 0.8683, 0.6028], ["O", 0.6986, 0.4842, 0.4884], ["O", 0.8762, 0.9622, 0.2241], ["O", 0.7979, 0.6388, 0.6775], ["Si", 0.6694, 0.2144, 0.7746]]}, "run_times": ["r²SCAN and HSE06 on the channel's crystal in our DFT code (8 atoms): 15 s on 16 vCPUs (AMD EPYC).", "melt, quench and vibrations of the glass with PET-MAD, 6 runs (105 atoms): 1,187 to 1,259 s each on 4 vCPUs (Intel Xeon).", "r²SCAN relaxation of the glass in our DFT code, 6 runs (105 atoms): 178 to 429 s each on 16 vCPUs (AMD EPYC, Intel Xeon).", "levels of the glass in our DFT code, once with HSE06 and twice with dielectric-dependent PBE0, 6 runs (105 atoms): 356 to 573 s each on 16 vCPUs (AMD EPYC, Intel Xeon).", "melt and quench of the insulator on the channel with PET-MAD, 10 runs (220 atoms): 977 to 1,707 s each on 16 vCPUs (AMD EPYC).", "r²SCAN relaxation of the stack in our DFT code, 10 runs (220 atoms): 236 to 488 s each on 16 vCPUs (Intel Xeon)."]}